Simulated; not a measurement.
{"material": "amorphous Si₅₀Al₁₈Sr₁₈Ti₁₄ oxide", "family": "silicate glasses and oxynitrides", "design": {"base": "Si", "second": "Al", "second_percent": 18, "third": "Ti", "third_percent": 14, "fourth": "Sr", "fourth_percent": 18, "nitrogen": 0}, "nominal_atomic_percent": {"Al": 6.59, "O": 63.37, "Si": 18.32, "Sr": 6.59, "Ti": 5.13}, "method": "One cell of this glass, which learned potentials quenched from the melt and DFT then relaxed. One cell's values scatter about the glass's. Springs kept the hot anions from pairing. So fast a quench leaves more disorder than a real glass has, and the composition may really crystallise or unmix. VASP then calculated the cells in r²SCAN+rVV10 at one k-point, without spin. A cell counts as relaxed if no force is over 0.15 eV/Å. A learned potential proposes how the ions follow a strain or a field, and directions in which it slides are pinned. That can leave one cell's modulus a fifth too high. The moduli are Voigt's averages, an upper bound. Neighbours are counted within 1.32 times the cation's usual distance to its three nearest anions, and their means are over the cations. The mean bond length averages each kind of bond's median. The formation energy is from the elements' crystals and molecules, whose runs had their own cutoff and k-meshes, with no correction. The electrons' responses are plain r²SCAN's. The spectrum is of independent electrons on a finer mesh, with the empty bands raised by HSE06's shift. Tauc's line is fitted where α is 30,000 to 200,000 per cm, and no gap is given where it ends well below the cells' lowest transitions. The index is at 633 nm, from ε∞ in a finite field, with that spectrum's dispersion.", "check_against_measurements": {"summary": "Against measurements on dense films and bulk glasses of oxides and oxynitrides, this method's mean error, and its root-mean-square error in a change, were: density 1% low and 5% (45 cases); Young's modulus 18% low and 21% (29 cases); index 1% high and 3% (34 cases); dielectric constant κ 3% low and 37% (76 cases); Tauc gap 13% low and 23% (31 cases, and 1 with no value). Over amorphous materials of all sorts, they were 1% high and 2% for 50 bond lengths, and 1% high and 13% for 53 coordination numbers. No formation energy or thermal conductivity was compared.", "properties": {"density": {"bar": "met", "least_change_taken_as_resolved": "12%"}, "Young's modulus": {"bar": "missed, with an error in a change of 21% (23% among films), against a bar of 11% and 64% for predicting no change", "least_change_taken_as_resolved": "26%"}, "refractive index": {"bar": "missed, with an error in a change of 4.1% among films, against a bar of 3.5% and 19% for predicting no change", "least_change_taken_as_resolved": "7%"}, "dielectric constant κ": {"bar": "missed, with an error in a change of 37% (45% among films), against a bar of 15% and 90% for predicting no change", "least_change_taken_as_resolved": "45%"}, "Tauc gap": {"bar": "missed, with an error in a change of 23%, against a bar of 9% and 39% for predicting no change", "least_change_taken_as_resolved": "26%"}, "mean bond length": {"bar": "missed, with an error in a change of 2.7% among films, against a bar of 2% and 22% for predicting no change", "least_change_taken_as_resolved": "4%"}, "mean coordination number": {"bar": "missed, with an error in a change of 13% (15% among films), against a bar of 10% and 69% for predicting no change", "least_change_taken_as_resolved": "17%"}}}, "atoms_in_the_cell": {"Al": 6, "O": 62, "Si": 18, "Sr": 7, "Ti": 5}, "density_g_per_cm3": 2.997, "youngs_modulus_gpa": 56.533, "mean_coordination": 4.722, "mean_bond_length_angstrom": 1.971, "formation_energy_ev_per_atom": -3.151, "bulk_modulus_gpa": 42.869, "shear_modulus_gpa": 22.079, "failures": [], "structure_from_the_learned_potential": {"cubic_cell_side_angstrom": 11.234, "positions_angstrom": {"Al": [[3.364, 0.127, 0.218], [8.272, 5.443, 3.365], [6.833, 11.092, 3.967], [10.907, 9.214, 7.543], [5.225, 6.453, 4.009], [5.411, 0.052, 6.705]], "O": [[5.68, 4.33, 1.03], [0.497, 1.525, 5.895], [6.957, 10.848, 7.423], [1.326, 10.994, 2.971], [10.535, 5.412, 7.147], [7.789, 3.742, 3.158], [5.729, 8.193, 9.393], [3.967, 4.549, 7.701], [1.738, 4.105, 8.881], [3.365, 1.564, 10.292], [8.963, 0.748, 6.271], [6.466, 8.17, 6.802], [2.364, 3.272, 6.134], [1.046, 6.658, 8.865], [6.743, 6.261, 3.235], [5.481, 0.538, 4.978], [0.111, 3.995, 4.927], [5.956, 10.236, 2.701], [8.248, 4.398, 0.038], [7.735, 10.056, 5.0], [9.085, 8.031, 11.199], [1.464, 6.513, 0.156], [9.778, 2.559, 1.946], [7.974, 7.28, 9.045], [7.318, 2.196, 1.013], [0.795, 10.377, 6.934], [10.319, 2.413, 10.567], [3.098, 10.492, 9.653], [7.108, 6.538, 0.405], [9.248, 9.53, 7.22], [4.821, 8.028, 4.674], [0.787, 1.613, 1.22], [9.35, 3.343, 6.565], [5.458, 8.321, 0.884], [0.5, 4.14, 0.678], [11.055, 9.174, 9.358], [7.746, 1.215, 3.364], [7.31, 9.857, 0.244], [8.634, 1.981, 8.619], [5.075, 10.964, 0.309], [9.115, 5.439, 4.896], [11.052, 1.08, 8.43], [4.14, 7.175, 7.065], [10.164, 5.669, 10.266], [11.128, 9.728, 1.017], [0.201, 7.824, 6.654], [6.186, 5.846, 7.889], [4.103, 6.143, 2.679], [9.483, 5.934, 2.128], [4.762, 0.84, 8.137], [6.899, 2.54, 6.676], [4.359, 9.846, 6.444], [6.337, 3.161, 9.994], [9.346, 11.216, 10.204], [5.113, 5.317, 5.409], [4.179, 6.158, 11.063], [3.255, 1.079, 1.832], [1.805, 5.654, 6.627], [1.752, 2.333, 3.682], [2.281, 1.144, 7.799], [1.56, 8.41, 2.818], [2.522, 9.91, 0.895]], "Si": [[1.171, 2.762, 5.145], [10.075, 4.576, 5.807], [3.344, 0.66, 8.912], [2.353, 4.326, 7.398], [4.841, 5.688, 6.957], [1.262, 9.675, 1.908], [0.838, 0.679, 7.246], [9.891, 1.316, 9.474], [6.865, 3.564, 0.218], [1.782, 1.25, 2.435], [8.224, 2.387, 2.382], [8.246, 10.49, 6.462], [8.387, 2.081, 6.939], [4.938, 8.377, 6.247], [5.915, 9.876, 1.133], [6.604, 7.438, 8.243], [0.575, 6.467, 7.335], [10.937, 2.744, 0.804]], "Sr": [[5.875, 2.964, 4.618], [8.342, 4.663, 8.752], [4.007, 3.859, 10.236], [1.408, 6.083, 2.48], [2.952, 8.16, 10.141], [3.629, 10.058, 3.838], [6.677, 0.647, 9.809]], "Ti": [[10.102, 9.546, 10.767], [9.005, 6.103, 0.43], [5.242, 6.217, 1.177], [7.132, 8.114, 10.749], [0.727, 5.409, 10.288]]}}, "structure_relaxed_by_dft": {"cubic_cell_side_angstrom": 11.165, "positions_angstrom": {"Al": [[3.338, 0.125, 0.229], [8.249, 5.472, 3.352], [6.817, 11.029, 3.943], [10.834, 9.08, 7.551], [5.204, 6.516, 3.966], [5.518, 0.347, 6.658]], "O": [[5.643, 4.286, 1.079], [0.54, 1.354, 5.781], [6.954, 10.788, 7.427], [1.286, 10.949, 2.971], [10.436, 5.218, 7.176], [7.818, 3.747, 3.165], [5.742, 8.153, 9.325], [3.927, 4.554, 7.588], [1.729, 4.047, 8.793], [3.287, 1.567, 10.259], [8.94, 0.725, 6.218], [6.488, 8.132, 6.738], [2.298, 3.221, 6.045], [1.05, 6.587, 8.789], [6.711, 6.264, 3.176], [5.429, 0.588, 4.847], [11.098, 3.824, 4.951], [5.96, 10.159, 2.691], [8.247, 4.346, 0.157], [7.677, 9.971, 4.99], [9.038, 7.97, 11.162], [1.435, 6.513, 0.165], [9.785, 2.512, 1.93], [7.987, 7.219, 8.984], [7.283, 2.155, 1.066], [0.839, 10.202, 6.961], [10.238, 2.433, 10.448], [3.129, 10.421, 9.597], [7.075, 6.459, 0.358], [9.195, 9.457, 7.245], [4.805, 8.077, 4.657], [0.82, 1.558, 1.104], [8.882, 3.397, 6.434], [5.457, 8.256, 0.879], [0.534, 4.106, 0.662], [11.018, 9.07, 9.357], [7.787, 1.205, 3.396], [7.296, 9.806, 0.24], [8.54, 1.972, 8.53], [5.048, 10.906, 0.326], [9.056, 5.533, 4.895], [10.975, 1.086, 8.314], [4.127, 7.223, 7.027], [10.111, 5.63, 10.203], [11.024, 9.672, 1.059], [0.044, 7.678, 6.613], [6.154, 5.816, 7.828], [4.074, 6.162, 2.65], [9.493, 5.938, 2.151], [4.765, 0.949, 8.147], [6.627, 2.132, 6.591], [4.46, 9.947, 6.442], [6.36, 3.161, 9.957], [9.289, 11.151, 10.115], [5.093, 5.35, 5.34], [4.173, 6.102, 10.944], [3.257, 1.068, 1.861], [1.742, 5.596, 6.523], [1.657, 2.371, 3.589], [2.285, 1.105, 7.729], [1.542, 8.36, 2.854], [2.477, 9.856, 0.895]], "Si": [[1.089, 2.681, 5.085], [9.873, 4.519, 5.792], [3.343, 0.669, 8.868], [2.319, 4.279, 7.302], [4.803, 5.724, 6.887], [1.241, 9.613, 1.934], [0.859, 0.593, 7.187], [9.819, 1.314, 9.366], [6.843, 3.533, 0.279], [1.755, 1.246, 2.387], [8.241, 2.372, 2.401], [8.211, 10.395, 6.446], [8.197, 1.98, 6.875], [4.956, 8.452, 6.232], [5.9, 9.815, 1.129], [6.621, 7.397, 8.172], [0.508, 6.347, 7.289], [10.898, 2.71, 0.75]], "Sr": [[5.804, 2.999, 4.455], [8.31, 4.613, 8.787], [4.025, 3.821, 10.105], [1.382, 6.062, 2.49], [2.916, 8.101, 10.035], [3.628, 10.115, 3.876], [6.656, 0.62, 9.79]], "Ti": [[10.032, 9.493, 10.73], [8.992, 6.064, 0.455], [5.212, 6.187, 1.154], [7.114, 8.055, 10.677], [0.745, 5.369, 10.238]]}}, "run_times": ["melt and quench on the learned potential PET-MAD-S 1.6 (with VASP's single points, to correct its pressure), 6 runs (96 to 101 atoms): 6,703 to 8,510 s each on 4 vCPUs (AMD EPYC).", "r²SCAN+rVV10 relaxation in VASP, 6 runs (96 to 101 atoms): 393 to 2,791 s each on 16 vCPUs (AMD EPYC, Intel Xeon).", "r²SCAN response to a field in VASP, 3 runs (96 to 101 atoms): 791 to 2,065 s each on 16 vCPUs (AMD EPYC, Intel Xeon).", "r²SCAN+rVV10 force constants in VASP, 3 runs (96 to 101 atoms): 627 to 715 s each on 16 vCPUs (AMD EPYC, Intel Xeon).", "r²SCAN+rVV10 elastic constants in VASP, 5 runs (96 to 101 atoms): 787 to 1,897 s each on 16 vCPUs (AMD EPYC, Intel Xeon).", "HSE06 levels in VASP, 3 runs (96 to 101 atoms): 140 to 168 s each on 16 vCPUs (AMD EPYC).", "r²SCAN optical spectrum in VASP, 3 runs (96 to 101 atoms): 489 to 800 s each on 16 vCPUs (AMD EPYC)."]}